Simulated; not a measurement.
{"formula": "V2Ga", "space_group": "I4/mmm", "property": "magnetic ground state among collinear orders", "method": {"name": "r²SCAN", "program": "dft", "known_error": "On metals of V to Ni other than oxides and halides in our tests, it told rightly whether a magnet has a net moment or is an antiferromagnet in 82 of 96, made strong magnets' net moments 14% too large on average, and gave moments to 13 of 22 that have no magnetic order. Its competing phases and elements may have used any of our builds. Put on one zero, their energies agreed within 0.13 meV per atom in nine of ten, but about one magnetic run in fifty ended in another state."}, "notes": ["The moments are spins alone, and a site's is that within a sphere whose radius is about 0.4 of its atom's shortest bond.", "Plain r²SCAN's moments in the antiferromagnetic metals that we tested were about right where the measured ones are large, but 1 to 2 μB too high where those are about 2 μB or less. Plain r²SCAN also gives moments, small or large, to many metals that have no magnetic order."], "caution": "Some of these results are doubtful; see the notes after them.", "structure": {"cell": {"a": 3.151, "c": 8.426}, "sites": [["V", "4e", 0, 0, 0.3255], ["Ga", "2a", 0, 0, 0]], "relaxed_in": "r²SCAN", "starting_structure": "a calculated one, made by putting other elements into a structure from the Materials Project or the Crystallography Open Database and relaxing it with the learned potential PET-OMat"}, "values": {"magnetic_order": "antiferromagnetic", "kind_of_order_is_decided_in_this_method": true, "net_moment_μB_per_formula_unit": 0.0, "site_moments_μB": {"V": [1.06, -1.06]}, "list_of_orders": [{"order": "the ground state's order (spins opposed in all of the V–V pairs at 2.51 Å)", "energy_meV_per_magnetic_atom": -3.1}, {"order": "no moments", "energy_meV_per_magnetic_atom": 0}]}, "ground_state": {"method": "r²SCAN", "program": "dft", "energy_above_hull_meV_per_atom": 35}, "notes_on_the_results": {"notes": ["By their coarse meshes of k-points, the list's energies can be several meV off.", "Spins are opposed in all of the V–V pairs at 2.57 Å and in all at 2.94 Å. The spins form alternating (001) layers, 1.3 to 2.9 Å apart.", "This is the lowest state found from ten collinear starts. The list's distances and energies, per V, are from rougher runs with fewer k-points, on the structure relaxed from parallel spins. With the two compared states relaxed and with the full k-points, this state lies 7.4 meV per V below the state without moments."]}}